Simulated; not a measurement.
{"formula": "Gd2MgPtO6", "space_group": "P2_1/c", "property": "relaxed structure and formation energy", "method": {"name": "r²SCAN", "program": "dft", "known_error": "On oxides and halides in our tests, it missed measured formation enthalpies by 0.07 eV per atom and volumes by 1% on average. Its competing phases and elements may have used any of our builds. Put on one zero, their energies agreed within 0.13 meV per atom in nine of ten, but about one magnetic run in fifty ended in another state."}, "notes": ["A learned potential took the relaxation's first steps, and DFT finished it. No distortion of lower symmetry was looked for, except any that an order of spins or orbitals brings, so the crystal may be unstable against one.", "The values with spin–orbit coupling rest on a further run, with no atom moved and the spins started along c. All the others leave it out.", "The hull is built from a list of measured and predicted phases of these elements, in the same method. Most of those were relaxed by a learned potential and then loosely by DFT, which in a few left the potential's cell as it was.", "In our tests the cohesive energies of 22 transition metals missed by 0.4 eV per atom on average, and a compound carries its elements' errors in proportion.", "A label such as O1 counts that element's sites, in the structure's order.", "Our list of phases has no other structure of this formula, so none was compared.", "The relaxed crystal is itself among the listed phases, one from the Materials Project.", "The gap in r²SCAN is typically 20 to 30% too narrow, by our tests.", "r²SCAN can choose the wrong magnetic order, or give one to a crystal that really has none."], "values": {"formation_energy_eV_per_atom": -2.722, "energy_above_hull_meV_per_atom": 0, "cohesive_energy_eV_per_atom": 5.97, "band_gap_eV": 2.61, "gap_is_direct": true, "least_direct_gap_eV": 2.61, "density_g_per_cm3": 8.89, "volume_Å3_per_atom": 11.76, "magnetic_order": "antiferromagnetic", "kind_of_order_is_decided_in_this_method": true, "net_moment_μB_per_formula_unit": 0.0, "formation_energy_with_spin_orbit_eV_per_atom": -2.731, "band_gap_with_spin_orbit_eV": 2.52, "dimensions_of_bonding": 3, "is_polar": false, "nearest_neighbours_Å": {"Pt–O": 2.02, "Mg–O": 2.04, "Gd–O": 2.28}, "neighbours": {"Gd": "8 O at 2.28 to 2.72 Å [1 more O at 3.23 Å]", "Mg": "6 O (2 at 2.04 and 4 at 2.07 Å) [MgO₆ octahedron]", "Pt": "6 O (2 at 2.02 and 4 at 2.03 Å) [PtO₆ octahedron]", "O1": "1 Pt at 2.02 Å, 1 Mg at 2.04 Å and 2 Gd at 2.28 and 2.34 Å", "O2": "1 Pt at 2.03 Å, 1 Mg at 2.07 Å and 3 Gd (1 at 2.32, 1 at 2.54 and 1 at 2.72 Å)", "O3": "1 Pt at 2.03 Å, 1 Mg at 2.07 Å and 3 Gd (1 at 2.33, 1 at 2.52 and 1 at 2.71 Å)"}, "shortest_distances_of_other_pairs_Å": {"Gd–Mg": 3.12, "Gd–Pt": 3.12, "Gd–Gd": 3.77, "Mg–Pt": 3.85}, "lowest_mixture_of_other_formulas": [{"formula": "Gd2Pt2O7", "space_group": "Fd-3m", "share_of_atoms": 0.55, "formation_energy_eV_per_atom": -2.176, "structure_is_by_analogy": true}, {"formula": "Gd2O3", "space_group": "Ia-3", "share_of_atoms": 0.25, "formation_energy_eV_per_atom": -3.722, "structure_is_from": "the Materials Project"}, {"formula": "MgO", "space_group": "Fm-3m", "share_of_atoms": 0.2, "formation_energy_eV_per_atom": -2.973, "structure_is_from": "the Materials Project"}], "energy_above_that_mixture_meV_per_atom": -1}, "structure": {"cell": {"a": 5.364, "b": 5.691, "c": 9.364, "beta": 124.59}, "sites": [["Gd", "4e", 0.2689, 0.0691, 0.7494], ["Mg", "2a", 0, 0, 0], ["Pt", "2d", 0.5, 0, 0.5], ["O", "4e", 0.141, 0.0392, 0.2521], ["O", "4e", 0.249, 0.6956, 0.0553], ["O", "4e", 0.3684, 0.1997, 0.0565]], "relaxed_in": "r²SCAN", "before_relaxation": {"source": "a calculated one from the Materials Project", "space_group": "P2_1/c", "cell": {"a": 5.367, "b": 5.696, "c": 9.37, "beta": 124.61}, "sites": [["Gd", "4e", 0.2689, 0.0692, 0.7492], ["Mg", "2a", 0, 0, 0], ["Pt", "2d", 0.5, 0, 0.5], ["O", "4e", 0.1404, 0.0396, 0.2516], ["O", "4e", 0.2487, 0.6961, 0.0554], ["O", "4e", 0.3679, 0.1995, 0.0568]]}}, "notes_on_the_results": {"notes": ["Through its 8 O, Gd shares faces with 1 Mg and 1 Pt, edges with 4 Gd, 2 Mg and 2 Pt, and corners with 6 Gd, 1 Mg and 1 Pt. Through its 6 O, Mg shares faces with 2 Gd, edges with 4 Gd, and corners with 2 Gd and 6 Pt. Through its 6 O, Pt shares faces with 2 Gd, edges with 4 Gd, and corners with 2 Gd and 6 Mg.", "The formation energy is relative to ferromagnetic hcp Gd, hcp Mg, fcc Pt and O₂ molecules.", "The band gap is direct, at the zone-boundary point k = (0.5, 0.5, −0.5). Here k is in the reciprocal axes of the conventional cell."]}, "run_times": {"relaxation_and_ground_state": ["r²SCAN single point, 3 runs (20 atoms, spin-polarised): from 26 s (36 k-points) to 99 s (168 k-points) on 4 vCPUs, summing to 3.2 min.", "r²SCAN single point (20 atoms, 168 k-points, spin-polarised): 31 s on 16 vCPUs (Intel Xeon Platinum 8375C).", "r²SCAN relaxation (20 atoms, 36 k-points, spin-polarised, 5 steps): 29 s on 4 vCPUs (AMD EPYC 9R14).", "r²SCAN single point, 7 runs (20 atoms, spin-polarised, light settings): from 33 s (40 k-points) to 45 s (48 k-points) on 4 vCPUs (Intel Xeon), summing to 4.5 min.", "r²SCAN single point, 11 runs (spin-polarised, light settings): from 8 s (20 atoms, 36 k-points) to 41 s (40 atoms, 24 k-points) on 16 vCPUs, summing to 4.0 min.", "r²SCAN single point with band energies, 3 runs (20 atoms, spin-polarised): from 16 s (24 k-points, bands at 11 k-points) to 2.4 min (168 k-points, bands at 99 k-points) on 4 vCPUs, summing to 4.7 min.", "r²SCAN+SOC single point with band energies (20 atoms, 24 k-points, bands at 11 k-points): 2.1 min on 16 vCPUs (AMD EPYC).", "Together these used 2.6 vCPU-hours."]}}